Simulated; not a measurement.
{"formula": "Al2BiAs", "space_group": "I-42d", "property": "lattice thermal conductivity", "of": {"temperature_K": 600}, "method": {"name": "the phonons' Boltzmann equation with three-phonon, four-phonon and isotope scattering, and wave-like tunnelling between branches, on forces from r²SCAN+rVV10", "program": "The DFT code, phono3py 4.13 and FourPhonon 1.3, with our own scripts for the force constants", "known_error": "In our test of r²SCAN near 300 K on 44 crystals that are bonded in three dimensions, it lay typically 13% above single crystals' measured values and 50% above polycrystals', and one in ten was off by a factor of 2."}, "notes": ["Bi and As are ordered here on sites with like surroundings, over which a real sample may mix them at random. The conductivity is the ordered model's. Scattering by disorder is left out, so the disordered alloy's may be several times lower, above all where it mixes unlike masses.", "The conductivity is a mean over directions, for the perfect lattice as it is at 0 K, whether or not that survives to this temperature.", "The force constants were fitted to the forces in 140 randomly displaced supercells, with Born charges found by perturbation theory with r²SCAN.", "The strongest bonds set the cubic forces' share, which says little of a loosely held atom.", "The carriers' medians are weighted by the heat that each mode carries, and that of the free path needn't be the product of the other two. These medians follow whichever modes still carry the heat, so more scattering can raise them.", "Branches are counted from the lowest at each wavevector.", "The phonons' mesh has 1,210 wavevectors, and a listed mode's share of the heat is that of all its equivalent wavevectors together. The modes nearest Γ also stand for the longer waves that the mesh misses, so their shares, and those of the lowest frequencies, depend on the mesh. The four-phonon rates are sampled at random, so the lifetime and share of a mode that is scattered mostly that way can be far off.", "Tunnelling between branches is in the conductivity, and is left out of the shares of the heat and of the medians.", "The grains' walls are taken to scatter every phonon. The values by axis within one grain have the bulk crystal's tunnelling.", "Wavevectors q are in the reciprocal axes of the conventional cell.", "The vibrations are calculated without spin–orbit coupling, which can shift them with such heavy atoms.", "The remaining notes are on the crystal's structure and ground state.", "Without spin–orbit coupling, the gap in r²SCAN+rVV10 of a compound of Pb, Bi or Po can be far wider than the real one, as it is in PbTe and Bi₂Te₃.", "With spin–orbit coupling a gap in r²SCAN+rVV10 is usually too narrow, so it needn't be nearer the real one than the gap without."], "values": {"conductivity_W_per_m_K": 8.2, "conductivity_by_axis_W_per_m_K": {"a": 8.6, "b": 8.6, "c": 7.5}, "isotopically_pure_conductivity_W_per_m_K": 8.2, "conductivity_in_100_nm_grains_W_per_m_K": 3.6, "conductivity_by_axis_within_one_100_nm_grain_W_per_m_K": {"a": 3.7, "b": 3.7, "c": 3.2}, "frequency_below_which_heat_is_carried_in_100_nm_grains_cm-1": {"50%": 49, "90%": 120}, "percent_of_heat_by_the_lowest_three_branches_in_100_nm_grains": 60, "lattice_thermal_diffusivity_mm2_per_s": 5.5, "isochoric_heat_capacity_MJ_per_m3_K": 1.5, "heat_carriers": {"median_free_path_nm": 170, "median_speed_km_per_s": 2.1, "median_lifetime_ps": 69, "percent_of_heat_capacity_that_carries_half_the_heat": 0.69}, "frequency_below_which_heat_is_carried_cm-1": {"50%": 34, "90%": 77}, "percent_of_heat_by_frequency_cm-1": {"0 to 20": 16, "20 to 40": 43, "40 to 60": 23, "60 to 80": 8, "80 to 100": 3, "100 to 120": 3, "over 120": 5}, "percent_of_heat_by_branch": {"1": 32, "2": 29, "3": 20, "4": 3, "5": 3, "6": 3, "7 to 24": 10}, "modes_that_carry_the_most_heat": [{"branch": 3, "at": "q = (1/11, 0, 0)", "equivalent_wavevectors": 4, "frequency_cm-1": 21, "speed_km_per_s": 4.1, "lifetime_ps": 230, "percent_of_heat": 5.4}, {"branch": 1, "at": "q = (1/11, 0, 0)", "equivalent_wavevectors": 4, "frequency_cm-1": 14, "speed_km_per_s": 2.8, "lifetime_ps": 440, "percent_of_heat": 4.6}, {"branch": 3, "at": "q = (1/11, 0, 1/5)", "equivalent_wavevectors": 8, "frequency_cm-1": 34, "speed_km_per_s": 4.1, "lifetime_ps": 83, "percent_of_heat": 3.5}, {"branch": 2, "at": "q = (1/11, 0, 0)", "equivalent_wavevectors": 4, "frequency_cm-1": 15, "speed_km_per_s": 2.7, "lifetime_ps": 320, "percent_of_heat": 3.2}, {"branch": 1, "at": "q = (1/11, 0, 1/5)", "equivalent_wavevectors": 8, "frequency_cm-1": 15, "speed_km_per_s": 2.0, "lifetime_ps": 240, "percent_of_heat": 2.4}, {"branch": 3, "at": "q = (1/11, 1/11, 0)", "equivalent_wavevectors": 4, "frequency_cm-1": 33, "speed_km_per_s": 4.2, "lifetime_ps": 100, "percent_of_heat": 2.2}, {"branch": 3, "at": "q = (0, 0, 1/5)", "equivalent_wavevectors": 2, "frequency_cm-1": 23, "speed_km_per_s": 4.0, "lifetime_ps": 170, "percent_of_heat": 2.1}, {"branch": 1, "at": "q = (2/11, 1/11, 1/5)", "equivalent_wavevectors": 16, "frequency_cm-1": 28, "speed_km_per_s": 2.2, "lifetime_ps": 110, "percent_of_heat": 2.1}], "heat_capacity_weighted_anharmonic_linewidth_percent_of_frequency": 0.95, "cubic_forces_at_classical_thermal_displacements_percent_of_harmonic": 24, "four_phonon_percent_of_heat_carrying_phonons_scattering": 18, "tunnelling_percent_of_conductivity": 1}, "structure": {"cell": {"a": 6.004, "c": 11.914}, "sites": [["Al", "8d", 0.2852, 0.25, 0.125], ["Bi", "4a", 0, 0, 0], ["As", "4b", 0, 0, 0.5]], "relaxed_in": "r²SCAN+rVV10", "starting_structure": "a calculated one from the Alexandria database"}, "ground_state": {"method": "r²SCAN+rVV10", "program": "dft", "energy_above_hull_meV_per_atom": 44, "magnetic_order": "none"}, "notes_on_the_results": {"notes": ["The conductivity would be 26% higher without four-phonon scattering, and unchanged in the relaxation-time approximation.", "Our own correction for the longest sound waves, which phono3py's mesh samples poorly, gives 14% of the conductivity.", "Tunnelling isn't calculated again for the mean values without four-phonon scattering, with one isotope of each element and in grains, but is held at 0.11 W/(m K).", "By the fitted force constants, the lowest optical mode at Γ is 60 cm⁻¹, moving the atoms mostly perpendicular to c, with 81% of its kinetic energy on Bi and 13% on Al; and the lowest mode of the waves that double the cell, at q = (1/2, 1/2, 0), is 46 cm⁻¹, with 82% of its kinetic energy on Bi and 11% on Al.", "A separate calculation of its harmonic spectrum, by frozen waves, found no imaginary mode at its own wavevectors."]}, "run_times": {"this_property": ["Drawing of randomly displaced supercells: 1 s on 4 vCPUs (Intel Xeon).", "r²SCAN+rVV10 single point, 116 runs: from 7 s (40 atoms, 6 k-points) to 18 s (40 atoms, 12 k-points) on 16 vCPUs (AMD EPYC), summing to 22 min.", "r²SCAN+rVV10 single point, 28 runs (24 atoms): from 18 s (9 k-points) to 25 s (12 k-points) on 4 vCPUs (AMD EPYC), summing to 10 min.", "r²SCAN DFPT permittivity and Born charges with their ground state (8 atoms, 5×5×5 k-mesh, 9×9×9 k-mesh for the density and further k-points of its own for the field's response): 74 s on 16 vCPUs (AMD EPYC).", "phono3py and FourPhonon, phonon Boltzmann transport with three-phonon scattering and randomly sampled four-phonon processes, after a fit of force constants to given forces (8 atoms, 1,210 three-phonon q-points): 3.1 min on 16 vCPUs (AMD EPYC).", "Together these used 7.8 vCPU-hours."]}}